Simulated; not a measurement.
{"formula": "Li2CaLuF8", "space_group": "I-4", "property": "Bader charges", "method": {"name": "r²SCAN, with Bader's analysis of the density", "program": "our DFT code", "known_error": "In our tests on over 100 crystals, our DFT code's and VASP's mean charges of an element differed by 0.01 e in the median, and by about 0.3 e at most, in perchlorates, where our DFT code's match a calculation with all the electrons."}, "notes": ["A Bader charge is not an oxidation state: in a salt it's usually smaller, and in an alloy it also counts how the atoms share the space.", "Our own script averages the atoms' charges, and gives any maximum of the density on a bond between two like atoms of a non-metal or metalloid to those atoms.", "Electrons between the atoms, as in an electride, count as an atom's unless the density has a maximum there.", "The remaining notes are on the crystal's structure and ground state.", "Without a U, r²SCAN can turn an insulating oxide or halide with moments into a metal.", "r²SCAN can give a metal moments that are too large, or that the real one lacks, and can choose the wrong order."], "structure": {"cell": {"a": 5.129, "c": 10.734}, "sites": [["Li", "2a", 0, 0, 0], ["Li", "2c", 0, 0.5, 0.25], ["Ca", "2b", 0, 0, 0.5], ["Lu", "2d", 0, 0.5, 0.75], ["F", "8g", 0.1498, 0.2781, 0.913], ["F", "8g", 0.1711, 0.7799, 0.3263]], "relaxed_in": "r²SCAN", "starting_structure": "a calculated one from the Alexandria database"}, "values": {"mean_charges_e": {"Li": 0.92, "Ca": 1.7, "Lu": 2.45, "F": -0.75}, "mean_basin_volumes_Å3": {"Li": 3.0, "Ca": 11.1, "Lu": 10.7, "F": 14.2}}, "ground_state": {"method": "r²SCAN", "program": "our DFT code", "energy_above_hull_meV_per_atom": 67, "magnetic_order": "ferromagnetic", "kind_of_order_is_decided_in_this_method": false}, "notes_on_the_results": {"notes": ["The remaining notes are on the crystal's structure and ground state.", "The ground state's Fermi level lies about 0.1 eV below a gap of about 8.7 eV, with 1 hole between them for every 12 atoms."]}, "run_times": {"this_property": ["Our DFT code, r²SCAN single point with Bader charges (12 atoms, 600 k-points, spin-polarised): 57 s on 16 vCPUs (Intel Xeon)."]}}